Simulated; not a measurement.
{"material": "amorphous B₀.₆Ga₀.₄O₁.₅ on monolayer MoS₂", "family": "amorphous insulators on monolayer channels", "design": {"channel": "MoS2", "host": "B", "guest": "Ga", "share": 0.4, "nitrogen": 0}, "what": "one periodic stack of amorphous B₀.₆Ga₀.₄O₁.₅ and monolayer MoS₂, with two interfaces", "formula": "Ga23Mo12B35H8O91S24", "method": "A stack is periodic, with one perfect trigonal prismatic sheet of 12 formula units between the two faces of a film of the insulator. The film was melted and quenched alone by the learned potential PET-MAD, with every mass set to 25 u, and four hydrogens on each face, which extra anions balance (two H₂O in an oxide). Restraints kept it within 21 Å, the anions apart, and each hydrogen on an anion near its face. That potential, with D3's dispersion, laid the sheet on the film and set the stack's height. Then r²SCAN+rVV10 relaxed its atoms for up to about eight steps at Γ, and r²SCAN at one other k-point lined up the sheet and the film's middle by the potentials at their atoms. The insulator's edges are medians over 6 cells of the glass alone, which PET-MAD quenched and r²SCAN relaxed. They are from PBE0 with 1/ε∞ of exact exchange, in one snapshot of PET-MAD's zero-point and 300 K vibrations. The sheet is cut from the 2H crystal, as r²SCAN+rVV10 relaxes that. Its edges are the free sheet's in HSE06, each moved as spin–orbit coupling moves r²SCAN's. The code is our DFT code, but for the crystal, the spin–orbit shifts and the glass's ε∞, which are VASP's.", "check_against_measurements": {"summary": "This method failed its check, against 20 barriers for holes by photoemission on MoS₂ and WS₂ of one or more layers. A change of insulator was 1.31 eV off (root mean square), where 0.5 was allowed and predicting no change gives 1.28. The values were 1.0 eV off, and the worst, one each of TiO₂ and ZnO, 2.5 eV. Three changes of channel on silica were 0.95 eV off, against 0.57. Six conduction edges by internal photoemission were from 0.4 eV too low to 1.4 eV too high. These figures are from before hydrogen was tethered to the anions in the melt. The channel's gap, which the barrier for electrons subtracts, is unchecked, as are the density, the permittivity and the bonds.", "properties": {}}, "caveats": ["The barriers rest on the dipoles of the film's faces, which the potential and the assumed amount of hydrogen set, and the standard errors leave that out. The potential feels no long-range field, and nothing keeps a film unpolarised. So a stack's barriers are for the film's middle, between faces whose own can differ by 2 eV. An insulator that is grown on a sheet may meet it quite differently, and its screening of the sheet's gap isn't included.", "A stack has a gap if r²SCAN gives it over 0.3 eV at its one k-point. The others are averaged in, and the mean is unsound if they are the majority.", "By our own rule, a cell is partly crystallised if its cations' strongest Bragg peak is over half a perfect crystal's. Glassy ones have 0.15 to 0.4 of it, and some lie between.", "The hybrid's gaps of these glasses can miss those of real films by about 2 eV either way. Silica's is 9.9 eV against a measured 8.9 (Afanas'ev and Stesmans, 2000).", "The quick quench leaves defects in some films, such as molecules of water, or silicon with under four anions."], "this_stack": {"electron_barrier_ev": 1.221, "hole_barrier_ev": 4.037, "r2scan_gap_at_one_k_point_ev": 2.13}, "mean_of_all_stacks": {"electron_barrier_ev": 1.578, "hole_barrier_ev": 3.681, "percent_with_a_gap": 100.0}, "partly_crystallised": false, "strongest_bragg_peak_of_the_cations": 0.136, "closest_pair_across_without_hydrogen": {"atoms": "S–O", "angstrom": 3.05}, "hydrogens_on_no_anion": 0, "oxygens_with_two_or_more_hydrogens": 0, "quench_ps": 14.7, "structure_from_learned_potential": {"lattice_angstrom": [[11.0, 0.0, 0.0], [-5.5, 9.526, 0.0], [0.0, 0.0, 25.379]], "sites_fractional": [["Mo", 0.1616, 0.6689, 0.0706], ["S", 0.8265, 0.3351, 0.0105], ["S", 0.8286, 0.3358, 0.1328], ["Mo", 0.3286, 0.0013, 0.0705], ["S", 0.9942, 0.6676, 0.0093], ["S", 0.9957, 0.6694, 0.1322], ["Mo", 0.1604, 0.1683, 0.0701], ["S", 0.8286, 0.8354, 0.0093], ["S", 0.8293, 0.8348, 0.1316], ["Mo", 0.3284, 0.5024, 0.0699], ["S", 0.9925, 0.1672, 0.0097], ["S", 0.995, 0.1686, 0.1322], ["Mo", 0.4955, 0.8348, 0.0705], ["S", 0.1605, 0.5018, 0.0094], ["S", 0.162, 0.5024, 0.1318], ["Mo", 0.4954, 0.3356, 0.0706], ["S", 0.1616, 0.0014, 0.0092], ["S", 0.1617, 0.0028, 0.1314], ["Mo", 0.6623, 0.6688, 0.0706], ["S", 0.3289, 0.3352, 0.0091], ["S", 0.3268, 0.3359, 0.1306], ["Mo", 0.8281, 0.0009, 0.0711], ["S", 0.4963, 0.6691, 0.0091], ["S", 0.4948, 0.6685, 0.1316], ["Mo", 0.6617, 0.1683, 0.0714], ["S", 0.3289, 0.835, 0.0093], ["S", 0.3293, 0.8352, 0.1318], ["Mo", 0.8282, 0.502, 0.0712], ["S", 0.4959, 0.1687, 0.0095], ["S", 0.4943, 0.1681, 0.132], ["Mo", 0.9948, 0.8346, 0.0704], ["S", 0.6625, 0.5022, 0.0095], ["S", 0.6621, 0.5028, 0.1321], ["Mo", 0.9937, 0.3345, 0.0709], ["S", 0.6624, 0.0023, 0.0098], ["S", 0.6613, 0.0009, 0.1324], ["O", 0.4145, 0.6341, 0.6202], ["O", 0.6397, 0.5353, 0.4351], ["O", 0.172, 0.4568, 0.6166], ["Ga", 0.6448, 0.0501, 0.7525], ["Ga", 0.897, 0.7416, 0.7716], ["O", 0.8982, 0.4194, 0.6749], ["O", 0.9234, 0.0336, 0.3341], ["B", 0.6837, 0.1251, 0.3758], ["O", 0.1531, 0.3164, 0.9084], ["B", 0.378, 0.9689, 0.7194], ["O", 0.8938, 0.0296, 0.6159], ["O", 0.046, 0.723, 0.5388], ["O", 0.3908, 0.893, 0.3398], ["O", 0.514, 0.3842, 0.5314], ["O", 0.0565, 0.935, 0.3116], ["O", 0.8951, 0.4855, 0.8338], ["B", 0.8625, 0.5219, 0.6556], ["Ga", 0.2207, 0.4565, 0.7892], ["B", 0.4746, 0.6449, 0.7718], ["B", 0.1601, 0.3033, 0.6983], ["O", 0.5165, 0.3782, 0.7154], ["O", 0.6252, 0.1861, 0.4039], ["O", 0.685, 0.2566, 0.2536], ["B", 0.1409, 0.7635, 0.7162], ["Ga", 0.7744, 0.1257, 0.5464], ["O", 0.7853, 0.6413, 0.2842], ["O", 0.2014, 0.8455, 0.4753], ["B", 0.1818, 0.331, 0.4844], ["B", 0.7011, 0.824, 0.742], ["O", 0.6301, 0.0431, 0.5966], ["B", 0.4365, 0.815, 0.314], ["Ga", 0.9347, 0.8784, 0.3718], ["Ga", 0.1811, 0.5867, 0.3581], ["O", 0.1734, 0.0692, 0.8682], ["B", 0.0391, 0.9898, 0.8423], ["O", 0.8503, 0.528, 0.3477], ["O", 0.2671, 0.9016, 0.5714], ["O", 0.3812, 0.1283, 0.3137], ["O", 0.0122, 0.4612, 0.4926], ["Ga", 0.2146, 0.8909, 0.3115], ["B", 0.0971, 0.0767, 0.47], ["O", 0.6168, 0.4158, 0.3221], ["O", 0.5612, 0.6031, 0.254], ["Ga", 0.3244, 0.638, 0.4773], ["Ga", 0.1073, 0.5134, 0.6705], ["O", 0.9131, 0.2848, 0.2597], ["O", 0.4645, 0.5309, 0.3655], ["O", 0.3418, 0.6714, 0.3079], ["O", 0.6521, 0.3549, 0.8466], ["B", 0.9648, 0.7024, 0.5829], ["O", 0.2355, 0.9023, 0.7277], ["O", 0.1012, 0.6968, 0.338], ["O", 0.9405, 0.3471, 0.9031], ["O", 0.6595, 0.9088, 0.7131], ["O", 0.7358, 0.5074, 0.6683], ["O", 0.1728, 0.2148, 0.46], ["O", 0.0973, 0.1533, 0.2687], ["B", 0.6986, 0.6858, 0.2634], ["Ga", 0.522, 0.3998, 0.3846], ["O", 0.0815, 0.4279, 0.8388], ["B", 0.9945, 0.3599, 0.5278], ["O", 0.8219, 0.5016, 0.4716], ["O", 0.0016, 0.7004, 0.7269], ["O", 0.4311, 0.1454, 0.8424], ["Ga", 0.8163, 0.8626, 0.5652], ["O", 0.2666, 0.4169, 0.2549], ["B", 0.5464, 0.6813, 0.6015], ["O", 0.1952, 0.689, 0.6923], ["O", 0.9006, 0.7755, 0.5934], ["O", 0.4662, 0.0068, 0.7625], ["O", 0.1301, 0.4085, 0.3466], ["O", 0.6576, 0.8109, 0.6107], ["O", 0.0761, 0.2994, 0.5204], ["O", 0.7769, 0.9657, 0.5177], ["B", 0.3068, 0.5012, 0.6059], ["Ga", 0.0787, 0.3083, 0.2865], ["O", 0.6852, 0.3118, 0.7224], ["O", 0.4827, 0.9787, 0.4589], ["O", 0.446, 0.3373, 0.8877], ["O", 0.3651, 0.6307, 0.7999], ["Ga", 0.7215, 0.9906, 0.6483], ["O", 0.3878, 0.2286, 0.3996], ["O", 0.7722, 0.1672, 0.697], ["O", 0.8204, 0.8281, 0.7319], ["O", 0.6883, 0.0061, 0.3939], ["O", 0.9597, 0.7379, 0.4007], ["O", 0.2586, 0.3196, 0.8004], ["B", 0.0302, 0.0438, 0.3], ["O", 0.4422, 0.0051, 0.6715], ["B", 0.9773, 0.6329, 0.3727], ["O", 0.4216, 0.1619, 0.5728], ["O", 0.4526, 0.5527, 0.73], ["Ga", 0.2654, 0.2719, 0.8673], ["O", 0.1337, 0.0747, 0.6259], ["O", 0.5678, 0.8634, 0.2948], ["B", 0.5849, 0.1346, 0.4589], ["Ga", 0.5282, 0.2566, 0.2742], ["B", 0.4747, 0.4615, 0.5604], ["O", 0.7557, 0.5727, 0.7979], ["Ga", 0.7304, 0.9413, 0.3307], ["Ga", 0.4461, 0.009, 0.6013], ["O", 0.0109, 0.555, 0.4123], ["O", 0.0992, 0.0119, 0.5171], ["O", 0.7076, 0.1362, 0.4824], ["B", 0.5111, 0.2836, 0.8586], ["B", 0.4932, 0.2513, 0.5294], ["Ga", 0.3258, 0.8804, 0.4163], ["O", 0.5402, 0.2159, 0.4875], ["B", 0.0297, 0.0979, 0.6391], ["O", 0.2526, 0.9846, 0.383], ["O", 0.8183, 0.7163, 0.4871], ["O", 0.3426, 0.4115, 0.5802], ["O", 0.5325, 0.742, 0.4641], ["O", 0.756, 0.0969, 0.8094], ["O", 0.9722, 0.0652, 0.8449], ["O", 0.8918, 0.3035, 0.565], ["B", 0.4195, 0.4212, 0.7152], ["O", 0.2757, 0.7118, 0.5311], ["Ga", 0.5906, 0.669, 0.4117], ["B", 0.7619, 0.4742, 0.8265], ["O", 0.7363, 0.7952, 0.371], ["O", 0.2903, 0.4597, 0.4735], ["O", 0.1321, 0.4024, 0.7231], ["B", 0.9544, 0.4224, 0.8571], ["O", 0.0041, 0.8654, 0.8226], ["B", 0.2079, 0.7901, 0.5278], ["O", 0.6076, 0.7516, 0.7816], ["B", 0.7837, 0.2401, 0.2794], ["O", 0.9552, 0.6012, 0.6183], ["B", 0.7549, 0.5303, 0.3166], ["B", 0.7873, 0.2962, 0.6982], ["B", 0.6459, 0.4055, 0.7039], ["B", 0.7633, 0.5849, 0.4655], ["O", 0.7443, 0.1585, 0.3267], ["O", 0.5754, 0.5994, 0.5686], ["O", 0.2439, 0.8777, 0.2427], ["O", 0.7671, 0.8296, 0.2524], ["Ga", 0.2184, 0.0441, 0.5722], ["Ga", 0.0163, 0.8143, 0.4728], ["Ga", 0.6369, 0.9391, 0.4637], ["Ga", 0.4096, 0.5498, 0.2964], ["B", 0.0658, 0.3512, 0.8884], ["O", 0.0447, 0.1906, 0.6782], ["B", 0.3471, 0.1212, 0.3657], ["O", 0.0123, 0.9733, 0.4355], ["O", 0.4408, 0.3113, 0.2278], ["O", 0.2956, 0.696, 0.4136], ["O", 0.2927, 0.3268, 0.6926], ["B", 0.9444, 0.5033, 0.459], ["H", 0.2059, 0.9244, 0.2222], ["H", 0.701, 0.8475, 0.2336], ["H", 0.2964, 0.3518, 0.2415], ["H", 0.5058, 0.406, 0.2165], ["H", 0.8843, 0.0377, 0.827], ["H", 0.2478, 0.0493, 0.8576], ["H", 0.705, 0.0848, 0.8416], ["H", 0.461, 0.1081, 0.8133]]}, "structure_after_r2scan": {"lattice_angstrom": [[11.0, 0.0, 0.0], [-5.5, 9.526, 0.0], [0.0, 0.0, 25.379]], "sites_fractional": [["Mo", 0.1229, 0.643, 0.0679], ["S", 0.7881, 0.3093, 0.0072], ["S", 0.7901, 0.31, 0.13], ["Mo", 0.2896, 0.9762, 0.0682], ["S", 0.9559, 0.6427, 0.0064], ["S", 0.9571, 0.6435, 0.1298], ["Mo", 0.1219, 0.1427, 0.0682], ["S", 0.7895, 0.81, 0.0065], ["S", 0.7888, 0.8084, 0.1292], ["Mo", 0.2891, 0.4762, 0.0676], ["S", 0.9544, 0.1417, 0.0071], ["S", 0.9557, 0.143, 0.1302], ["Mo", 0.456, 0.8094, 0.0679], ["S", 0.1219, 0.4759, 0.0063], ["S", 0.123, 0.4763, 0.1295], ["Mo", 0.4561, 0.3091, 0.0685], ["S", 0.1229, 0.9766, 0.0066], ["S", 0.1224, 0.976, 0.1298], ["Mo", 0.6222, 0.6428, 0.0677], ["S", 0.2901, 0.3087, 0.007], ["S", 0.2884, 0.3099, 0.1292], ["Mo", 0.789, 0.9761, 0.0685], ["S", 0.4559, 0.643, 0.0061], ["S", 0.4554, 0.6425, 0.1293], ["Mo", 0.6225, 0.143, 0.0687], ["S", 0.2896, 0.81, 0.0064], ["S", 0.2896, 0.809, 0.1294], ["Mo", 0.7901, 0.4766, 0.0683], ["S", 0.4565, 0.143, 0.0068], ["S", 0.4556, 0.1424, 0.1302], ["Mo", 0.9562, 0.8094, 0.068], ["S", 0.6229, 0.4756, 0.0066], ["S", 0.6238, 0.4776, 0.1292], ["Mo", 0.9556, 0.3093, 0.0682], ["S", 0.623, 0.977, 0.0068], ["S", 0.622, 0.9755, 0.1302], ["O", 0.4209, 0.6296, 0.6252], ["O", 0.6549, 0.5524, 0.4347], ["O", 0.1792, 0.4505, 0.619], ["Ga", 0.6546, 0.071, 0.7486], ["Ga", 0.8807, 0.7216, 0.7668], ["O", 0.9214, 0.4453, 0.6827], ["O", 0.9384, 0.0476, 0.3376], ["B", 0.7028, 0.1362, 0.3777], ["O", 0.1238, 0.2816, 0.907], ["B", 0.3822, 0.969, 0.716], ["O", 0.9061, 0.051, 0.6152], ["O", 0.0597, 0.7408, 0.5405], ["O", 0.4077, 0.9106, 0.3426], ["O", 0.5316, 0.398, 0.5306], ["O", 0.0738, 0.9518, 0.316], ["O", 0.8772, 0.4571, 0.8273], ["B", 0.9158, 0.5874, 0.6731], ["Ga", 0.2181, 0.4417, 0.7937], ["B", 0.4701, 0.6398, 0.776], ["B", 0.164, 0.2931, 0.7037], ["O", 0.5335, 0.406, 0.6978], ["O", 0.6521, 0.2018, 0.4075], ["O", 0.6995, 0.2713, 0.2571], ["B", 0.1516, 0.7576, 0.7139], ["Ga", 0.8014, 0.1237, 0.5492], ["O", 0.8051, 0.662, 0.2859], ["O", 0.217, 0.8537, 0.4762], ["B", 0.192, 0.3436, 0.4825], ["B", 0.6952, 0.826, 0.7417], ["O", 0.6444, 0.0445, 0.596], ["B", 0.4517, 0.8322, 0.3157], ["Ga", 0.9451, 0.8902, 0.3742], ["Ga", 0.1974, 0.6041, 0.3595], ["O", 0.159, 0.0394, 0.8666], ["B", 0.0304, 0.9582, 0.838], ["O", 0.8673, 0.5461, 0.3494], ["O", 0.2845, 0.9172, 0.571], ["O", 0.3994, 0.1501, 0.3188], ["O", 0.0222, 0.4752, 0.4964], ["Ga", 0.2321, 0.9123, 0.3156], ["B", 0.1143, 0.0934, 0.4686], ["O", 0.635, 0.4345, 0.3222], ["O", 0.5817, 0.6263, 0.2552], ["Ga", 0.337, 0.6507, 0.4786], ["Ga", 0.1135, 0.5031, 0.6737], ["O", 0.9289, 0.3005, 0.2617], ["O", 0.4747, 0.5412, 0.3648], ["O", 0.3569, 0.6882, 0.3098], ["O", 0.633, 0.336, 0.8422], ["B", 0.9811, 0.7177, 0.5866], ["O", 0.236, 0.8965, 0.7234], ["O", 0.1183, 0.7174, 0.3425], ["O", 0.9114, 0.3121, 0.8974], ["O", 0.6718, 0.9239, 0.7135], ["O", 0.7748, 0.5551, 0.6767], ["O", 0.1819, 0.2299, 0.4557], ["O", 0.1171, 0.1724, 0.274], ["B", 0.7184, 0.7075, 0.2657], ["Ga", 0.5392, 0.416, 0.3842], ["O", 0.0716, 0.4143, 0.84], ["B", 0.0031, 0.3679, 0.5288], ["O", 0.8353, 0.5186, 0.4733], ["O", 0.9999, 0.6925, 0.7167], ["O", 0.4169, 0.1206, 0.8423], ["Ga", 0.7877, 0.811, 0.5529], ["O", 0.281, 0.4353, 0.2555], ["B", 0.5505, 0.6863, 0.6035], ["O", 0.2062, 0.6764, 0.7007], ["O", 0.9013, 0.7778, 0.5937], ["O", 0.4692, 0.0082, 0.7593], ["O", 0.141, 0.4246, 0.3486], ["O", 0.6656, 0.811, 0.6128], ["O", 0.0847, 0.308, 0.5182], ["O", 0.7818, 0.9557, 0.5182], ["B", 0.3142, 0.4978, 0.6081], ["Ga", 0.0952, 0.3267, 0.2879], ["O", 0.6903, 0.3297, 0.7155], ["O", 0.5029, 0.9948, 0.4623], ["O", 0.4265, 0.3138, 0.8852], ["O", 0.3627, 0.6136, 0.8082], ["Ga", 0.7357, 0.9931, 0.6475], ["O", 0.4148, 0.2467, 0.406], ["O", 0.7824, 0.187, 0.695], ["O", 0.8078, 0.8154, 0.7312], ["O", 0.7008, 0.0132, 0.3946], ["O", 0.9702, 0.7507, 0.405], ["O", 0.2351, 0.2904, 0.8011], ["B", 0.0481, 0.0616, 0.3044], ["O", 0.4448, 0.0061, 0.6684], ["B", 0.9924, 0.6488, 0.376], ["O", 0.4424, 0.1767, 0.5734], ["O", 0.4486, 0.5464, 0.7352], ["Ga", 0.2425, 0.2423, 0.868], ["O", 0.1414, 0.0818, 0.6244], ["O", 0.5814, 0.8794, 0.2954], ["B", 0.6142, 0.1504, 0.4626], ["Ga", 0.5417, 0.2711, 0.2753], ["B", 0.484, 0.4701, 0.5578], ["O", 0.7443, 0.5529, 0.793], ["Ga", 0.7458, 0.955, 0.3301], ["Ga", 0.4663, 0.0207, 0.5985], ["O", 0.025, 0.5691, 0.4151], ["O", 0.1349, 0.0356, 0.5139], ["O", 0.7331, 0.1431, 0.4851], ["B", 0.4929, 0.261, 0.8565], ["B", 0.5169, 0.2664, 0.5308], ["Ga", 0.3466, 0.8974, 0.4189], ["O", 0.5765, 0.2354, 0.4922], ["B", 0.0361, 0.1013, 0.6404], ["O", 0.2722, 0.0038, 0.3876], ["O", 0.8269, 0.7294, 0.4899], ["O", 0.3539, 0.4149, 0.5795], ["O", 0.5439, 0.7507, 0.4647], ["O", 0.7628, 0.1228, 0.8065], ["O", 0.9517, 0.0214, 0.8423], ["O", 0.903, 0.3072, 0.5663], ["B", 0.4272, 0.428, 0.711], ["O", 0.2892, 0.7224, 0.5335], ["Ga", 0.5982, 0.681, 0.4102], ["B", 0.7461, 0.4503, 0.8215], ["O", 0.7473, 0.8052, 0.3707], ["O", 0.3036, 0.4728, 0.4747], ["O", 0.1363, 0.3944, 0.7265], ["B", 0.935, 0.3938, 0.8526], ["O", 0.007, 0.8399, 0.8144], ["B", 0.2227, 0.8026, 0.5293], ["O", 0.5986, 0.7584, 0.7809], ["B", 0.7993, 0.2542, 0.2816], ["O", 0.9905, 0.6344, 0.6248], ["B", 0.7731, 0.549, 0.3176], ["B", 0.8014, 0.3187, 0.6967], ["B", 0.6681, 0.4369, 0.6987], ["B", 0.7748, 0.5985, 0.4658], ["O", 0.7613, 0.1691, 0.3283], ["O", 0.5781, 0.6138, 0.564], ["O", 0.2688, 0.9069, 0.2471], ["O", 0.7876, 0.8533, 0.2565], ["Ga", 0.2383, 0.0616, 0.5729], ["Ga", 0.0363, 0.8333, 0.4753], ["Ga", 0.6525, 0.9483, 0.4646], ["Ga", 0.4269, 0.569, 0.2952], ["B", 0.0425, 0.324, 0.887], ["O", 0.05, 0.1746, 0.6867], ["B", 0.3682, 0.1403, 0.371], ["O", 0.0187, 0.9841, 0.4383], ["O", 0.4508, 0.3254, 0.231], ["O", 0.3125, 0.7113, 0.4151], ["O", 0.2981, 0.325, 0.6932], ["B", 0.9573, 0.5177, 0.4615], ["H", 0.1969, 0.9055, 0.225], ["H", 0.7267, 0.8706, 0.234], ["H", 0.3102, 0.3695, 0.2419], ["H", 0.5185, 0.411, 0.2137], ["H", 0.8683, 0.9918, 0.8217], ["H", 0.24, 0.0276, 0.8573], ["H", 0.7098, 0.1051, 0.8387], ["H", 0.4489, 0.0862, 0.8127]]}, "definitions": "The barrier for holes is the channel's valence edge less the insulator's, and that for electrons is the insulator's conduction edge less the channel's. By our own rule, the glass's valence edge passes over one filled level for every 20 anions, which in oxides usually puts it 0.2 to 0.7 eV under the highest, and with nitrogen can put it further. Its conduction edge passes over up to as many empty levels that are spread over fewer than ten atoms.", "run_times": ["r²SCAN and HSE06 on the channel in our DFT code, 2 runs (3 to 12 atoms): 8 to 30 s each on 16 vCPUs (AMD EPYC, Intel Xeon).", "melt, quench and vibrations of the glass with PET-MAD, 6 runs (125 atoms): 2,158 to 3,386 s each on 4 vCPUs (AMD EPYC).", "r²SCAN relaxation of the glass in our DFT code, 6 runs (125 atoms): 205 to 811 s each on 16 vCPUs (AMD EPYC, Intel Xeon).", "levels of the glass in our DFT code, once with HSE06 and twice with dielectric-dependent PBE0, 6 runs (125 atoms): 286 to 542 s each on 16 vCPUs (AMD EPYC).", "melt and quench of the film with PET-MAD, 16 runs (157 atoms): 2,192 to 3,874 s each on 4 vCPUs (AMD EPYC).", "relaxation of the sheet on the film with PET-MAD and D3, 16 runs (193 atoms): 557 to 1,065 s each on 4 vCPUs (AMD EPYC).", "r²SCAN+rVV10 relaxation of the stack in our DFT code, 16 runs (193 atoms): 68 to 177 s each on 16 vCPUs (AMD EPYC, Intel Xeon)."]}